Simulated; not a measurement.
{"formula": "Ge2SiO6", "space_group": "C2/c", "property": "elastic stiffness", "method": {"name": "r²SCAN, from the stresses under small strains with the atoms relaxed, at 0 K", "program": "dft", "known_error": "In our tests of r²SCAN on semiconductors and insulators without moments, the bulk modulus was typically 6% from the measured one (167 crystals), and the shear modulus 4%, mostly too high (57)."}, "notes": ["The remaining notes are on the crystal's structure and ground state.", "The crystal's structure is within 0.1 Å of space group Ibam.", "The gap in r²SCAN is typically 20 to 30% too narrow, by our tests."], "caution": "Some of these results are doubtful; see the notes after them.", "values": {"bulk_modulus_GPa": null, "shear_modulus_GPa": null, "young_modulus_GPa": null, "poisson_ratio": null, "elastically_stable": null, "elastic_constants_GPa": null, "density_g_per_cm3": 3.3}, "structure": {"cell": {"a": 10.689, "b": 11.198, "c": 5.162, "beta": 118.77}, "sites": [["Ge", "8f", 0.2495, 0.0839, 0.378], ["Si", "4e", 0, 0.2509, 0.25], ["O", "8f", 0.0983, 0.3329, 0.537], ["O", "8f", 0.0989, 0.169, 0.1604], ["O", "8f", 0.2485, 0.0496, 0.7076]], "relaxed_in": "r²SCAN", "starting_structure": "a calculated one from the Alexandria database"}, "ground_state": {"method": "r²SCAN", "program": "dft", "energy_above_hull_meV_per_atom": 76, "magnetic_order": "none"}, "notes_on_the_results": {"notes": ["A strain of about 1% moves atoms by up to 0.19 Å, too far for the stresses to be taken as linear in it, so there are no reliable elastic constants. The crystal is very soft along that motion, or unstable. Atoms of the site O1, counting that element's sites in the structure's order, move furthest, one of them roughly along [110], under the strain ε₅ = −1.5%, ε₆ = +1.5% (x along a and y in the plane of a and b).", "A linear fit to the stresses all the same gives, in GPa, C₁₁ = 88.5, C₁₂ = 42.4, C₁₃ = 41.2, C₂₂ = 84.7, C₂₃ = 22.4, C₃₃ = 35.0, C₄₄ = 10.9, C₅₅ = 26.9, C₆₆ = 10.3, C₁₅ = 34.3, C₂₅ = 15.5, C₃₅ = 8.1, C₄₆ = −5.0 (atoms relaxed under strains of about 1%, x along a and y in the plane of a and b). Hill's mean of those gives a bulk modulus of 38.1 GPa and a shear modulus of 12.0 GPa. These numbers may be far off, and don't count as results."]}, "run_times": {"this_property": ["r²SCAN relaxation in a fixed cell for the elastic constants, 7 runs (18 atoms, 81 k-points): from 31 s to 90 s (both of those: 8 steps) on 4 vCPUs, summing to 6.5 min.", "r²SCAN relaxation in a fixed cell for the elastic constants (18 atoms, 81 k-points, 8 steps): 34 s on 16 vCPUs (AMD EPYC).", "Together these used 35 vCPU-minutes."]}}